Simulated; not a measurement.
{"formula": "RbK2Cu2Cl7", "space_group": "I4/mmm", "property": "magnetic ordering temperature, exchange couplings and magnons", "method": {"name": "r²SCAN linear response, with a classical Monte Carlo", "program": "The DFT code and UppASD 6.0.2"}, "notes": ["These values belong to the calculated collinear order, which may well not be the real one, and another order would have others.", "The spins are turned slightly, with all the electrons free to relax, and the energy is mapped on E = −Σ J e·e over pairs of unit vectors, so a positive J favours parallel spins.", "The response leaves out the U with which the crystal was relaxed.", "The model leaves out anisotropy, which can hold a collinear order against a small gain.", "The Curie–Weiss temperature is much rougher than an ordering temperature, and can have the wrong sign where couplings compete.", "A coupling's neighbours are the number of such pairs that an atom of its first site has, on average.", "The remaining notes are on the crystal's structure and ground state.", "r²SCAN+U+rVV10 can choose the wrong magnetic order, or give one to a crystal that really has none."], "caution": "Some of these results are doubtful; see the notes after them.", "structure": {"cell": {"a": 4.891, "c": 24.281}, "sites": [["Rb", "2a", 0, 0, 0], ["K", "4e", 0, 0, 0.1792], ["Cu", "4e", 0, 0, 0.4018], ["Cl", "2b", 0, 0, 0.5], ["Cl", "4e", 0, 0, 0.3064], ["Cl", "8g", 0, 0.5, 0.0959]], "relaxed_in": "r²SCAN+U+rVV10 (U = 3 eV on Cu)", "starting_structure": "a calculated one from the Alexandria database"}, "values": {"neel_temperature_K": null, "mean_field_temperature_K": null, "curie_weiss_temperature_K": -88, "model_keeps_the_order": false, "magnon_bandwidth_meV": null, "mean_spins_with_what_they_induce_μB": {"Cu": 0.7}, "chief_couplings": [{"pair": "Cu–Cu", "distance_Å": 4.77, "neighbours": 1, "spins": "opposed", "J_meV": -20.2}, {"pair": "Cu–Cu", "distance_Å": 4.89, "neighbours": 4, "spins": "parallel", "J_meV": 8.6}, {"pair": "Cu–Cu", "distance_Å": 6.83, "neighbours": 4, "spins": "opposed", "J_meV": -4.5}, {"pair": "Cu–Cu", "distance_Å": 6.92, "neighbours": 4, "spins": "parallel", "J_meV": -0.33}, {"pair": "Cu–Cu", "distance_Å": 9.78, "neighbours": 4, "spins": "parallel", "J_meV": -3.5}, {"pair": "Cu–Cu", "distance_Å": 10.69, "neighbours": 8, "spins": "opposed", "J_meV": -0.01}, {"pair": "Cu–Cu", "distance_Å": 10.94, "neighbours": 8, "spins": "parallel", "J_meV": -1.2}, {"pair": "Cu–Cu", "distance_Å": 19.57, "neighbours": 4, "spins": "parallel", "J_meV": 1.2}]}, "ground_state": {"method": "r²SCAN+U+rVV10", "program": "dft", "energy_above_hull_meV_per_atom": 35, "magnetic_order": "antiferromagnetic"}, "notes_on_the_results": {"notes": ["An oxide or a halide without a gap is often a false metal, whose couplings can be far from the real crystal's.", "In this calculation it is a metal.", "All of one atom's couplings add up to: Cu +51.3 meV. In such a sum each counts as positive where it favours this order. The model fades them out between 12 and 24 Å, and each sum is of the faded ones, though the chief couplings are given whole. In the model, parallel spins lie 37 meV per spin above this order, with the structure held.", "Cooled in UppASD, the model ends in a spiral or canted state, 1.5 meV per spin below this order. That gain is 5.4% of the cooled state's energy. In that state the Cu–Cu pairs at 9.78 Å that are parallel in this order have a mean cosine of +0.09, and the Cu–Cu pairs at 10.94 Å that are parallel in this order have a mean cosine of −0.25.", "In a classical Monte Carlo (UppASD) the cooled state orders at 32 K, against 209 K in mean field. Since that state isn't the collinear order that was calculated, neither of its temperatures is given as a value. Couplings from small turns may not hold so far from the calculated order, so they suggest only that turning some spins would lower it. In one direction its order has next to no stiffness, since its layers or chains are hardly coupled or since couplings cancel, and a lone layer or chain of such spins never quite orders. So the Monte Carlo's figure is only an estimate: the temperature at which the order spreads across the finite sample that was simulated, or across one of its layers. Whether and where the real crystal orders would depend on its anisotropy and on quantum fluctuations, which are left out.", "The response is on a k-mesh of 288 points, with a smearing of 0.1 eV.", "A metal's distant couplings converge slowly. In our test on 142 metals of up to 16 atoms, by the force theorem, a k-mesh 1.5 times as fine, with the couplings faded out by 36 Å, changed the mean-field temperature by a median 1%. It changed those stiffnesses and magnon speeds that we would give as values by a median 3%, and one in ten by over 14%, and it reversed the order's stability against small turns in 9 of the metals.", "The remaining notes are on the crystal's structure and ground state.", "The crystal comes out as a metal with its U, which suits insulators: a U favours moments, and an order of charges or orbitals that would open a gap can be missed."]}, "run_times": {"this_property": ["r²SCAN single point (12 atoms, 64 k-points, spin-polarised, light settings): 50 s on 4 vCPUs (Intel Xeon).", "r²SCAN single point with exchange couplings (12 atoms, 288 k-points, spin-polarised): 9.8 min on 8 vCPUs (Intel Xeon).", "UppASD, classical Heisenberg Monte Carlo temperature scan with the model's ground state (2 spins and 366 couplings per cell, supercells of some thousands of spins): 3.5 min on 2 vCPUs (AMD EPYC).", "UppASD, classical Heisenberg Monte Carlo temperature scan with the model's ground state, repeated with runs 16 times as long (2 spins and 366 couplings per cell, supercells of some thousands of spins): 9.6 min on 16 vCPUs (AMD EPYC).", "Together these used 4.0 vCPU-hours."]}}